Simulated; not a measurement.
{"formula": "Ce3NpO8", "space_group": "R-3m", "property": "refractive index and optical absorption", "method": {"name": "r²SCAN by independent particles, moved to HSE06's gap, without excitons, local fields, phonons or spin–orbit coupling", "program": "dft", "known_error": "We have no test on magnets, and in our tests on 54 other crystals with direct gaps over 1.2 eV, it missed the refractive index measured below the gap by 3% on average."}, "notes": ["Spin–orbit coupling, which is left out, splits a partly filled f shell, and may change the gap and this spectrum markedly.", "The onsets share the error of HSE06's gap. We have no test on such magnets, and in our tests on four magnetic dioxides of actinides HSE06 missed the measured gap by 0.3 eV on average.", "Coordinates of k are in the reciprocal axes of the conventional cell.", "The remaining notes are on the crystal's structure and ground state.", "A partly filled 5f shell has several states in r²SCAN, and a calculation can end in one that is up to 0.1 eV per atom above the lowest, with another gap and another ranking of the magnetic orders.", "The ground state's moments on neptunium are the spins alone, without the orbital moments that spin–orbit coupling brings. The real moments on neptunium, and their order, may be quite different, or they may vanish.", "r²SCAN puts the filled 5f levels of neptunium too high and the empty ones too low, so the real gap may be much wider than r²SCAN's, as it was by 1.5 to 2 eV in our tests of three dioxides.", "The ground state's two gaps alone don't show whether spin–orbit coupling has inverted the bands.", "With spin–orbit coupling a gap in r²SCAN is usually too narrow, unless the bands are inverted, so it needn't be nearer the real one than the gap without.", "r²SCAN can choose the wrong magnetic order, or give one to a crystal that really has none."], "caution": "Some of these results are doubtful; see the notes after them.", "structure": {"cell": {"a": 3.845, "c": 37.599}, "sites": [["Ce", "3a", 0, 0, 0], ["Ce", "6c", 0, 0, 0.2498], ["Np", "3b", 0, 0, 0.5], ["O", "6c", 0, 0, 0.0627], ["O", "6c", 0, 0, 0.1868], ["O", "6c", 0, 0, 0.3125], ["O", "6c", 0, 0, 0.4383]], "relaxed_in": "r²SCAN", "starting_structure": "a calculated one, made by putting other elements into a structure from the Materials Project or the Crystallography Open Database and relaxing it with the learned potential PET-OMat"}, "values": {"refractive_index_at_long_wavelengths": 2.44, "electronic_permittivity": 5.93, "refractive_index_at_589_nm": 2.85, "refractive_index_at_589_nm_by_polarisation": {"across c": 2.61, "along c": 3.31}, "birefringence_at_long_wavelengths": 0.121, "birefringence_at_589_nm": 0.698, "abbe_number": null, "onset_of_direct_absorption_at_1_per_μm_eV": 1.91, "onset_above_band_gap_eV": 0.0, "onset_of_direct_absorption_at_10_per_μm_eV": 2.12, "direct_absorption_at_589_nm_per_μm": 8.9, "efficiency_of_an_ideal_solar_cell_0.5_μm_thick_by_direct_absorption_percent": 24.4}, "ground_state": {"method": "r²SCAN", "program": "dft", "energy_above_hull_meV_per_atom": 1, "magnetic_order": "ferromagnetic", "kind_of_order_is_decided_in_this_method": false}, "notes_on_the_results": {"notes": ["Every transition is moved up by 1.57 eV, which makes the least direct gap 1.91 eV, as in HSE06. That is also its band gap.", "The transition across r²SCAN's least direct gap, at the zone-boundary point k = (0, 0.5, 1), is forbidden or nearly so: its Kane energy 2|p|²/m is under 0.01 eV. No transition at that point up to 3.0 eV higher has a mean Kane energy of 1 eV.", "Up to 9 eV, the mean ε₂, smoothed by 0.1 eV, has peaks of 2.6 at 2.2 eV, 8.3 at 4.5 eV and 4.3 at 7.0 eV.", "Light of 589 nm lies above the direct gap, so the index there is the real part of a complex one, which we haven't tested and which can change fast with the wavelength. The mean index doesn't rise from 656 nm to 486, where it is 2.84 and 2.35, so it has no Abbe number.", "Sunlight (AM1.5G) offers 16.8 mA/cm² above the band gap of 1.91 eV, of which a film 500 nm thick on a mirror, with no reflection at its front, absorbs 16.5. With only the radiative loss of a perfect absorber with that gap, a film's efficiency would be 24.4%. That is as uncertain as the absorption near the edge.", "The shift exceeds the gap that it corrects, so the strength of the absorption near the edge is uncertain. Where that absorption is strong, the index is uncertain too, even at long wavelengths. In a magnet one shift for all transitions is crude, and those within an ion's own shell, which colour many such crystals, are missing. With Np, spin–orbit coupling could lower the edge by anything from almost nothing to about 1.2 eV, and no value from this spectrum is corrected for that. If p, d or f levels of Np form a band edge, spin–orbit coupling mixes them, which can brighten a weak or forbidden transition, though not one that parity forbids. r²SCAN misplaces the f levels of Ce and Np, so the transitions from or to them are unreliable.", "The remaining notes are on the crystal's structure and ground state.", "The magnetic order is undecided, since the lowest states are too close to rank with confidence."]}, "run_times": {"this_property": ["HSE06 single point with band energies, 2 runs (12 atoms, 64 k-points, bands at 2 k-points, spin-polarised): 58 s to 1.9 min each on 16 vCPUs (AMD EPYC).", "PBEsol+U single point, 2 runs (12 atoms, 16 k-points, spin-polarised): 5 to 11 s each on 4 vCPUs (Intel Xeon 6975P-C).", "PBEsol+U search for the lowest filling of the orbitals (12 atoms, 16 k-points, spin-polarised, light settings): 49 s on 4 vCPUs (Intel Xeon 6975P-C).", "r²SCAN single point with independent-particle optics, 2 runs (12 atoms, 338 k-points, spin-polarised): 2.5 min (1 k-point for the optics, 63 empty bands) and 31 min (84 empty bands, k·p interpolation between the k-points) on 4 vCPUs (Intel Xeon).", "Together these used 3.1 vCPU-hours."]}}